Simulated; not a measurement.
{"formula": "Bi2Ti4O11", "space_group": "C2/c", "property": "point defect", "of": {"defect": "Pb on Bi's site"}, "method": {"name": "HSE06 supercell at one k-point, with the atoms held where r²SCAN left them after a search in PBEsol, and corrected for its size", "program": "VASP 6.6.1, with our DFT code for the band gap and the permittivities, and pydefect 0.10.1 for the correction"}, "notes": ["Charges from +1 to −1 were calculated, in a supercell of 102 atoms whose images lie 9.3 Å apart. There, at one mean-value k-point, away from Γ, VASP relaxed nine defect structures with PBEsol, and then, with r²SCAN, the best at each charge that the defect held. A relaxation stops, often at its first step in the second functional, once it is predicted to gain under 4 meV more in the first or 8 meV in the second, and that gain is counted. One that runs out of steps may have up to 50 meV left. The size correction (after Kumagai and Oba) uses a static permittivity of 28 to 72 by axis.", "VASP then ran HSE06 on four of the defect's structures and on the perfect cell, with the atoms held. Those are the states that were stable in r²SCAN or might become so, and the hybrid hasn't tested any other charge. The valence-band top is the perfect cell's highest level, moved by r²SCAN's step from its k-point to the true top, and the gap of 3.6 eV is HSE06's by our DFT code. These values leave out spin–orbit coupling, which hardly changes the ground state's gap.", "Spin–orbit coupling is left out, and could move a level in the 6p shell of Pb by half an eV or more, though hardly one in its 6s shell.", "Only the nearest neighbours are listed, so longer bonds may be left out.", "In such a compound of Bi and Ti, HSE06's gap may be too wide as well as too narrow, and the levels' depths err with it."], "values": {"host_band_gap_eV": 3.6, "stable_charges": [1, -1], "transition_levels": [{"charges": "+1/-1", "above_valence_band_eV": 0.86, "below_conduction_band_eV": 2.74}]}, "structure": {"cell": {"a": 14.673, "b": 3.805, "c": 15, "beta": 93.01}, "sites": [["Bi", "8f", 0.1788, 0.1717, 0.3197], ["Ti", "8f", 0.0522, 0.2508, 0.6403], ["Ti", "8f", 0.1464, 0.26, 0.0171], ["O", "4e", 0, 0.7718, 0.25], ["O", "8f", 0.054, 0.2496, 0.9254], ["O", "8f", 0.0786, 0.2519, 0.1285], ["O", "8f", 0.1376, 0.2469, 0.5345], ["O", "8f", 0.1839, 0.259, 0.7228], ["O", "8f", 0.2308, 0.2335, 0.9171]], "relaxed_in": "r²SCAN", "starting_structure": "a measured one from the Crystallography Open Database"}, "ground_state": {"method": "r²SCAN", "program": "our DFT code", "energy_above_hull_meV_per_atom": 0, "magnetic_order": "none"}, "notes_on_the_results": {"notes": ["As the Fermi level rises through the gap, the defect's charge goes from +1 to −1. (+1/−1) lies 0.86 eV above the valence-band top and 2.74 eV below the conduction-band bottom. It takes more than one electron at once (negative U), and there the charge 0 lies 0.20 eV higher.", "Counting from the valence-band top, the study from r²SCAN's energies, in the same gap, has (+1/−1) at 0.88 eV.", "At a charge of −1, it has 5 O at 2.41 to 2.80 Å, where Bi had 5 O at 2.16 to 2.78 Å. At a charge of +1, it has 5 O at 2.13 to 2.30 Å, where Bi had 4 O at 2.16 to 2.61 Å, and lies 0.4 Å off the site.", "The remaining notes are on the crystal's structure and ground state.", "Without spin–orbit coupling, a wide gap in r²SCAN of an oxide of Bi is typically within about 10% of the measured edge of absorption."], "on_the_method": {"known_error": "Only two deep acceptors' levels were checked, which were 0.06 and 0.13 eV deeper than measured."}}, "run_times": {"this_property": ["Our DFT code, r²SCAN single point (34 atoms, 24 k-points): 19 s on 4 vCPUs (AMD EPYC).", "Our DFT code, HSE06 single point with band energies (34 atoms, 24 k-points, bands at 3 k-points): 5.1 min on 16 vCPUs (AMD EPYC).", "Our DFT code, r²SCAN single point with band energies (34 atoms, 54 k-points, bands at 4 k-points): 12 s on 16 vCPUs (AMD EPYC).", "Our DFT code, r²SCAN DFPT Γ-point phonons, permittivity and Born charges with their ground state (34 atoms, 48 k-points, further k-points of its own for the field's response): 2.9 min on 16 vCPUs (AMD EPYC).", "Our DFT code, r²SCAN DFPT Γ-point phonons with their ground state (34 atoms, 150 k-points): 6.1 min on 16 vCPUs (AMD EPYC).", "pydefect, finite-size charge corrections, 18 runs: 2 to 7 s each on 4 vCPUs, summing to 57 s.", "Its runs, timed or not, include those on the perfect crystal, and the semilocal search for the defect's structures."]}}